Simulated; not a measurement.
{"formula": "HfTi2NiPd3As4", "space_group": "Pm", "property": "band gap", "method": {"name": "HSE06, without phonons or spin–orbit coupling, but for the values that name the coupling", "program": "dft", "known_error": "In our tests HSE06 closed several narrow gaps, of up to 0.3 eV, and an optical one of 0.75 eV. A zero can also be false where the real crystal has a lower symmetry."}, "caution": "The crystal's structure or ground state is in some doubt; see the notes after the results.", "structure": {"cell": {"a": 6.44, "b": 3.804, "c": 7.425, "beta": 90.45}, "sites": [["Hf", "1a", 0, 0, 0], ["Ti", "1a", 0.4922, 0, 0.1376], ["Ti", "1b", 0.9186, 0.5, 0.6209], ["Ni", "1a", 0.085, 0, 0.3689], ["Pd", "1a", 0.5891, 0, 0.7459], ["Pd", "1b", 0.2978, 0.5, 0.8816], ["Pd", "1b", 0.8317, 0.5, 0.2533], ["As", "1a", 0.1927, 0, 0.6684], ["As", "1a", 0.6889, 0, 0.4331], ["As", "1b", 0.2343, 0.5, 0.2248], ["As", "1b", 0.7041, 0.5, 0.9367]], "relaxed_in": "r²SCAN", "starting_structure": "a calculated one from the Open Quantum Materials Database"}, "values": {"band_gap_eV": 0.0, "band_gap_with_spin_orbit_eV": 0.0}, "ground_state": {"method": "r²SCAN", "program": "dft", "energy_above_hull_meV_per_atom": 33, "band_gap_eV": 0.0, "band_gap_with_spin_orbit_eV": 0.0, "magnetic_order": "none"}, "notes_on_the_results": {"notes": ["The valence and conduction bands overlap, by at least 0.24 eV.", "When HSE06 is made self-consistent with spin–orbit coupling, any gap is still under 0.05 eV.", "The remaining notes are on the crystal's structure and ground state.", "The ground state's bands, in r²SCAN, touch or overlap only slightly, and that functional can close a real gap."]}, "run_times": {"this_property": ["HSE06 single point with band energies (11 atoms, 105 k-points, bands at 16 k-points): 99 s on 16 vCPUs (Intel Xeon).", "HSE06+SOC single point with band energies (11 atoms, 105 k-points, bands at 2 k-points): 8.2 min on 32 vCPUs (Intel Xeon).", "Together these used 4.8 vCPU-hours."]}}